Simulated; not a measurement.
{"formula": "LaAsO4", "space_group": "I4_1/a", "property": "point defect", "of": {"defect": "interstitial As"}, "method": {"name": "HSE06 supercell at one k-point, with the atoms held where r²SCAN left them after a search in PBEsol, and corrected for its size", "program": "VASP 6.6.1, with our DFT code for the band gap and the permittivities, and pydefect 0.10.1 for the correction"}, "notes": ["Charges from +5 to −3 were calculated, in a supercell of 60 atoms whose images lie 10.1 Å apart. There, at one mean-value k-point, away from Γ, VASP relaxed 30 defect structures with PBEsol, and then, with r²SCAN, the best at each charge that the defect held. A relaxation stops, often at its first step in the second functional, once it is predicted to gain under 4 meV more in the first or 8 meV in the second, and that gain is counted. One that runs out of steps may have up to 50 meV left. The size correction (after Kumagai and Oba) uses a static permittivity of 12.6 to 15.5 by axis.", "Each charge's spin was chosen at a k-point that splits degenerate levels, and in PBEsol unless another came close there, so a higher one may be the true one. Only its likeliest places were calculated, so a lower one may have been missed. Only the nearest neighbours are listed, so longer bonds may be left out.", "The remaining notes are on the crystal's structure and ground state.", "A real form can lie above another if it is made at high pressure or temperature. DFT can also misrank two forms, as r²SCAN puts rutile above anatase, and hcp Co above bcc.", "The gap in r²SCAN is typically 20 to 30% too narrow, by our tests."], "caution": "Some of these results are doubtful; see the notes after them.", "structure": {"origin_choice": 2, "cell": {"a": 5.189, "c": 11.881}, "sites": [["La", "4a", 0, 0.25, 0.125], ["As", "4b", 0, 0.25, 0.625], ["O", "16f", 0.129, 0.0061, 0.7014]], "relaxed_in": "r²SCAN", "starting_structure": "a calculated one from the Materials Project"}, "values": {"host_band_gap_eV": 6.28, "stable_charges": [5, 4, 3, 1, -1, -3], "transition_levels": [{"charges": "+5/+4", "above_valence_band_eV": 1.1, "below_conduction_band_eV": 5.18}, {"charges": "+4/+3", "above_valence_band_eV": 1.16, "below_conduction_band_eV": 5.11}, {"charges": "+3/+1", "above_valence_band_eV": 2.87, "below_conduction_band_eV": 3.41}, {"charges": "+1/-1", "above_valence_band_eV": 3.9, "below_conduction_band_eV": 2.38}, {"charges": "-1/-3", "above_valence_band_eV": 4.72, "below_conduction_band_eV": 1.56}]}, "ground_state": {"method": "r²SCAN", "program": "our DFT code", "energy_above_hull_meV_per_atom": 8, "magnetic_order": "none"}, "notes_on_the_results": {"notes": ["VASP then ran HSE06 on nine of the defect's structures and on the perfect cell, with the atoms held. Those are the states that were stable in r²SCAN or might become so, and the hybrid hasn't tested any other charge. The valence-band top is the perfect cell's highest level, moved by r²SCAN's step from its k-point to the true top, and the gap of 6.3 eV is HSE06's by our DFT code.", "As the Fermi level rises through the gap, the defect's charge goes from +5 to +4, then +3, then +1, then −1, then −3. (+5/+4) lies 1.10 eV above the valence-band top and 5.18 eV below the conduction-band bottom. (+4/+3) lies 1.16 eV above the valence-band top and 5.11 eV below the conduction-band bottom. (+3/+1) lies 2.87 eV above the valence-band top and 3.41 eV below the conduction-band bottom. It takes more than one electron at once (negative U), and there the charge +2 lies 0.64 eV higher. (+1/−1) lies 3.90 eV above the valence-band top and 2.38 eV below the conduction-band bottom. It takes more than one electron at once (negative U), and there the charge 0 lies 0.80 eV higher. (−1/−3) lies 4.72 eV above the valence-band top and 1.56 eV below the conduction-band bottom. It takes more than one electron at once (negative U), and there the charge −2 lies 0.86 eV higher.", "Counting from the valence-band top, the study from r²SCAN's energies, in the same gap, has (+5/+4) at 1.03 eV; (+4/+3) at 1.23 eV; (+3/+1) at 2.81 eV; (+1/−1) at 3.83 eV; (−1/−3) at 4.56 eV.", "At a charge of +3, it has 3 O at 1.70 to 1.97 Å, and one As atom has moved 1.3 Å away from it. At a charge of +4, with one unpaired electron and 62% of the atoms' spin on one As and two O, it has 4 O at 1.69 to 2.04 Å, and one As atom has moved 1.2 Å away from it. At a charge of +1, it has 2 O at 1.73 to 2.04 Å, and one As atom has moved 0.9 Å away from it. At a charge of +5, it has 6 O at 1.76 to 1.96 Å, and one As atom has moved 0.7 Å away from it. At a charge of −1, it has 2 O at 1.83 Å, and 4 O atoms have moved 0.6 to 0.8 Å off their sites.", "Much of the conduction-band bottom lies on La, whose 4f levels r²SCAN misplaces, so the defect's levels are less sure than usual. At a charge of +5 the correction for the cell's size is 4.7 eV. It takes the charge as a point, and hasn't been tested here at so high a charge, so what rests on that state is less sure than usual.", "The charge +4 is stable by only 0.03 eV, which is within this method's error, so it may not be stable at all. HSE06 often makes so wide a gap too narrow, by a few tenths of an eV or, in the widest, by over 2 eV, so levels may lie further from one edge or both than is given, and one just inside the true gap may be missed.", "The remaining notes are on the crystal's structure and ground state.", "The crystal lies 8 meV per atom above another structure of this formula, one from the Materials Project in space group P2_1/c."], "on_the_method": {"known_error": "This sort of defect wasn't checked systematically, but donors' levels deeper than 0.1 eV were 0.3 eV from measured ones on average, and anion vacancies' 0.5 eV."}}, "run_times": {"this_property": ["Our DFT code, r²SCAN single point (12 atoms, 75 k-points): 8 s on 4 vCPUs (Intel Xeon).", "Our DFT code, HSE06 single point with band energies (12 atoms, 32 k-points, bands at 4 k-points): 36 s on 16 vCPUs (Intel Xeon).", "Our DFT code, r²SCAN single point with band energies (12 atoms, 128 k-points, bands at 4 k-points): 7 s on 4 vCPUs (Intel Xeon).", "Our DFT code, r²SCAN DFPT Γ-point phonons, permittivity and Born charges with their ground state (12 atoms, 75 k-points, further k-points of its own for the field's response): 13 s on 16 vCPUs (AMD EPYC).", "pydefect, finite-size charge corrections, 44 runs: 2 to 4 s each on 4 vCPUs (AMD EPYC), summing to 1.8 min.", "Its runs, timed or not, include those on the perfect crystal, and the semilocal search for the defect's structures."]}}